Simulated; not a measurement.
{"formula": "BaCaMnS3", "space_group": "Pnma", "property": "magnetic ordering temperature, exchange couplings and magnons", "method": {"name": "r²SCAN linear response, with a classical Monte Carlo", "program": "The DFT code and UppASD 6.0.2"}, "notes": ["The spins are turned slightly, with all the electrons free to relax, and the energy is mapped on E = −Σ J e·e over pairs of unit vectors, so a positive J favours parallel spins.", "The magnons are from linear spin-wave theory without anisotropy.", "The Curie–Weiss temperature is much rougher than an ordering temperature, and can have the wrong sign where couplings compete.", "A coupling's neighbours are the number of such pairs that an atom of its first site has, on average.", "With the same couplings, quantum spins S would have mean-field and Curie–Weiss temperatures (S + 1)/S times as large as these classical ones.", "An element's sites are numbered as they come in the structure.", "The remaining notes are on the crystal's structure and ground state.", "r²SCAN can choose the wrong magnetic order, or give one to a crystal that really has none."], "caution": "Some of these results are doubtful; see the notes after them.", "structure": {"cell": {"a": 8.547, "b": 4.029, "c": 17.048}, "sites": [["Ba", "4c", 0.2361, 0.25, 0.0406], ["Ca", "4c", 0.0755, 0.25, 0.7782], ["Mn", "4c", 0.1291, 0.25, 0.3619], ["S", "4c", 0.0061, 0.25, 0.6052], ["S", "4c", 0.1852, 0.25, 0.227], ["S", "4c", 0.3835, 0.25, 0.4141]], "relaxed_in": "r²SCAN", "starting_structure": "a calculated one from the Open Quantum Materials Database"}, "values": {"neel_temperature_K": 42, "mean_field_temperature_K": 264, "curie_weiss_temperature_K": -310, "model_keeps_the_order": true, "magnon_bandwidth_meV": 30, "fastest_magnon_speed_km_per_s": 18, "slowest_magnon_speed_km_per_s": 0.72, "mean_spins_with_what_they_induce_μB": {"Mn": 4.9}, "chief_couplings": [{"pair": "Mn–Mn", "distance_Å": 4.03, "neighbours": 2, "spins": "opposed", "J_meV": -33.1}, {"pair": "Mn–Mn", "distance_Å": 5.58, "neighbours": 2, "spins": "half opposed", "J_meV": -2.3}, {"pair": "Mn–Mn", "distance_Å": 5.73, "neighbours": 2, "spins": "parallel", "J_meV": -0.8}, {"pair": "Mn–Mn", "distance_Å": 7.0, "neighbours": 4, "spins": "opposed", "J_meV": -0.9}]}, "ground_state": {"method": "r²SCAN", "program": "dft", "energy_above_hull_meV_per_atom": 69, "magnetic_order": "antiferromagnetic"}, "notes_on_the_results": {"notes": ["In this calculation it is an insulator. The moments on S2 (0.13 μB) and S3 (0.13 μB) count as induced, and not as spins. Induced moments are by Hirshfeld's partitioning.", "All of one atom's couplings add up to: Mn +68.4 meV. In such a sum each counts as positive where it favours this order. The model fades them out between 7 and 14 Å, and each sum is of the faded ones, though the chief couplings are given whole. In the model, parallel spins lie 74 meV per spin above this order, with the structure held.", "This order isn't quite stable in the model, but cooling it in UppASD finds nothing that is lower by a thousandth of its energy.", "In one direction its order has next to no stiffness, since its layers or chains are hardly coupled or since couplings cancel, and a lone layer or chain of such spins never quite orders. So the Monte Carlo's figure is only an estimate: the temperature at which the order spreads across the finite sample that was simulated, or across one of its layers. Whether and where the real crystal orders would depend on its anisotropy and on quantum fluctuations, which are left out.", "The response is on a k-mesh of 16 points, with a smearing of 0.05 eV.", "For Cr, Mn, Fe and Ni, r²SCAN's couplings are usually too strong (judging by Alaei et al., arXiv:2504.15764). Classical spins order too low, which partly hides that in the temperature.", "The remaining notes are on the crystal's structure and ground state.", "Without a U, the gap in r²SCAN of a compound with moments on an open d shell can be several times too narrow."]}, "run_times": {"this_property": ["r²SCAN single point (48 atoms, 16 k-points, spin-polarised, light settings): 28 s on 16 vCPUs (AMD EPYC).", "r²SCAN single point with exchange couplings (48 atoms, 16 k-points, spin-polarised): 4.7 min on 16 vCPUs (Intel Xeon).", "UppASD, classical Heisenberg Monte Carlo temperature scan with the model's ground state and spin waves (8 spins and 328 couplings per cell, supercells of some thousands of spins): 3.5 min on 2 vCPUs (AMD EPYC).", "UppASD, classical Heisenberg Monte Carlo temperature scan with the model's ground state and spin waves, repeated with runs 16 times as long (8 spins and 328 couplings per cell, supercells of some thousands of spins): 9.6 min on 4 vCPUs (AMD EPYC).", "Together these used 2.1 vCPU-hours."]}}